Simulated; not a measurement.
{"formula": "ZrPd3In2", "space_group": "P-3m1", "property": "optical response and colour of a metal", "method": {"name": "r²SCAN", "program": "dft", "known_error": "In our tests on 21 metals, its reflectance near 633 nm missed the measured one by 4 percentage points in the median, but by 19 to 28 in copper, TiN and AuAl₂, and in an earlier test by 38 in VN."}, "notes": ["The spectrum is that of independent particles, without local fields or spin–orbit coupling. The free electrons' damping isn't calculated, but taken as 0.1 eV. The transitions between bands are smeared by 0.1 eV, and their lifetimes, which would smooth peaks and dips, are left out.", "A reflectance is a flat surface's at normal incidence, and the colour is that of its mirror reflection in daylight. They and ε are means over polarisations. The film is free-standing and has that mean ε, and the sunlight is AM1.5G. The sphere is far smaller than the wavelength, and a value for a range is a mean over photon energy. The dip is the lowest clear local minimum from 390 to 750 nm, and its place is only rough.", "The lowest plasmon is taken as the first energy at which ε₁ rises through zero with an ε₂ under 2, or under 5 if that zero is sharp. The strongest peak of energy loss can lie far higher. Over 8 eV ε₁ often grazes zero, so the plasmon can be many eV wide, and another zero could have counted. Its energy hasn't been tested against measurement."], "structure": {"cell": {"a": 4.658, "c": 11.318}, "sites": [["Zr", "2d", "1/3", "2/3", 0.1658], ["Pd", "2c", 0, 0, 0.252], ["Pd", "2d", "1/3", "2/3", 0.4156], ["Pd", "2d", "1/3", "2/3", 0.9136], ["In", "1a", 0, 0, 0], ["In", "1b", 0, 0, 0.5], ["In", "2d", "1/3", "2/3", 0.6679]], "relaxed_in": "r²SCAN", "starting_structure": "a calculated one from the Alexandria database"}, "values": {"unscreened_plasma_energy_of_free_electrons_eV": 3.89, "least_unscreened_plasma_energy_over_polarisations_eV": 3.63, "polarisation_of_plasmon_and_onset": "none, as they are those of the mean ε", "lowest_plasmon_eV": 12.4, "interband_onset_eV": null, "reflectance_percent": {"450 nm": 42, "550 nm": 44, "633 nm": 52, "650 nm": 51}, "permittivity_at_633_nm": {"ε1": -0.34, "ε2": 14}, "dip_in_reflectance": {"wavelength_nm": 520, "reflectance_percent": 42}, "interband_ε2": {"0.5 eV": 72, "0.75 eV": 42, "1 eV": 32, "1.25 eV": 23, "1.5 eV": 15, "2 eV": 14, "3 eV": 13, "5 eV": 9.6}, "plasmonic_quality_−ε1/ε2_at_633_nm": 0.02, "colour_CIELAB": {"L*": 73, "a*": 5, "b*": 4, "C*": 6}, "sunlight_absorbed_by_an_opaque_piece_percent": 44, "daylight_through_a_10_nm_film_percent": 34, "width_of_hyperbolic_range_eV": 0.0, "absorption_of_a_small_sphere_in_water_um2_per_um3": {"400 to 700 nm": 17, "700 to 1350 nm": 7.3}, "mean_interband_ε2_from_800_to_2500_nm": 34}, "ground_state": {"method": "r²SCAN", "program": "dft", "energy_above_hull_meV_per_atom": 22, "magnetic_order": "none"}, "notes_on_the_results": {"notes": ["The free electrons' plasma energy is 3.89 eV (4.0 across c and 3.6 along c). The mean ε₁ first rises through zero at 1.73 eV, but with an ε₂ of 14 that is too damped to count as a plasmon. The lowest zero that is sharp, or has little loss, is the plasmon at 12.40 eV.", "The mean ε₂ of the transitions between bands is already over 1 at 0.3 eV, the lowest energy that is looked at, so no onset is given. A clear window, in which it stays under 1 just above the plasmon, is looked for only where the plasmon lies under 5 eV.", "At 633 nm, by axis, ε is 3.8 + 15i across c and −8.7 + 12i along c. Depending on the polarisation, it reflects 46% across c and 64% along c, a contrast of 18 points.", "The absorption of a small sphere of it in water has no strong, clear peak between 0.5 and 5 eV, but rises to 54 μm² per μm³ by 5 eV. The sphere's plasmon needs ε₁ near −3.5 and a small ε₂.", "From 1.66 eV to 2.30 eV, ε₁ is negative for one polarisation and positive for another, and that is the widest of several such stretches. But to count as hyperbolic it has to be larger in size than ε₂ in both, and no such range is 0.05 eV wide. Within that stretch it comes nearest at 1.88 eV, where ε is 4.0 + 14i across c and −9.4 + 17i along c."]}, "run_times": {"this_property": ["r²SCAN single point with independent-particle optics (12 atoms, 400 k-points, 197 bands, k·p interpolation between the k-points): 2.5 min on 4 vCPUs (AMD EPYC)."]}}